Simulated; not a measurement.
{"step": "acac* + H2O2* → Hacac* + OOH*", "abbreviations": {"Hacac": "acetylacetone (enol), C5H8O2", "acac": "acetylacetonate, C5H7O2"}, "face": "Cu(111)", "about": "Part of a network of reactions for the thermal atomic layer deposition of Cu on itself. The slab was cut from the crystal at rev-vdW-DF2's lattice (a = 3.608 Å), and is 6.2 Å thick, with its lowest 50% of atoms held. In rev-vdW-DF2's tests of this slab with Cl, CO and an adatom, a finer k-mesh than the energies' moved an energy of adsorption by up to 0.02 eV (1.4%), a wider cell (where the site was the same) by 0.03 eV (2.2%), and more held layers by 0.04 eV (3.0%), where the percentages are of those energies' mean size.", "method": "Plane-wave PAW DFT in our DFT code. rev-vdW-DF2 made the structures and vibrations, from starts that learned potentials proposed, and r²SCAN+rVV10, optB88-vdW and RPBE are single points on those structures. optB88-vdW is close kin to rev-vdW-DF2, so their agreement shows little, and RPBE has no dispersion, so it binds large fragments too weakly. A star marks what is adsorbed. Each fragment is alone in its cell on a clean face, where a film that grows is crowded and rough. Energies are electronic, with no zero-point energy unless they say so. The slab is Cu64, with its lowest 32 atoms held, in a cell of 0.90 nm² by 25 Å, with a dipole correction. Its k-mesh is 2×2 shifted for structures and 4×4 shifted for energies, which are extrapolated from a Gaussian smearing of 0.2 eV. Each energy had a search for lower electronic states. rev-vdW-DF2's also tested for a magnet, and the other methods have spin only where it found one. Wavenumbers are with the slab held still, so by the reduced mass the stretch of a bond to one of its atoms is too low, by up to about half where that atom is much the lighter. Reactants and products are each at their lowest found, and apart, from runs that aren't among those timed here. Atoms count as bonded within 1.22 times the sum of their covalent radii plus 0.1 Å, and hollows of different stacking aren't told apart.", "search": "The learned potential PET-MAD began 18 scans and 40 guesses with the bonds half made, and refined the lowest, which it also tried at 24 other places. Another learned potential climbed from 32 copies of the lowest tops. DFT tried 3 of the lowest paths, and a lower one may exist. Moves between sites and conformers are taken to be faster than the step. One calculator jumped between all these structures, which is the likely cause of any warning on its trajectory's energy.", "known_errors": ["Against 15 barriers of small molecules on Ru, Rh, Ir and NiAl, derived from measurements (three are those of functionals that match molecular beams, one of them RPBE), the mean absolute error was 0.41 eV (46% of the mean size) in rev-vdW-DF2, 0.50 (55%) in r²SCAN+rVV10, 0.35 (39%) in optB88-vdW and 0.16 (18%) in RPBE. On average rev-vdW-DF2 put the 7 from the gas 0.56 eV (77%) too low, the 5 splittings on the surface 0.29 eV (31%) too low and the 3 recombinations 0.28 eV (22%) too high. In rev-vdW-DF2, 29 differences between them of over 0.2 eV (0.87 on average) were 58% off, and 86% had the right sign. So rev-vdW-DF2 missed our pass mark (0.2 eV and 25%, with differences under 50% off and 85% right in sign). RPBE met it. Trends between faces are barely tested. No measured case had a halogen, a precursor or a large ligand, or was on Mo or a silicide.", "A random 162 steps were searched again on PET-MAD alone, about three times as hard and from another seed. In rev-vdW-DF2 its top was over 0.1 eV lower (about 14% of a typical barrier) in 24, and that much higher in 11. Only 10 of the lower ones were converged saddles that lead to the products, and those were at most 0.5 eV lower.", "As a test of the program alone, VASP made r²SCAN+rVV10 single points on the same structures for 1099 steps of smaller fragments without spin. Its barriers differed from our DFT code's by a mean 0.004 eV (0.6% of their mean size), and by at most 0.03."], "outcome": "The top is a saddle that was converged on DFT's forces, with a negative curvature along its mode. DFT relaxations from its two sides gave the structures before and after it. Those could stop at 0.05 eV/Å, so either may be a shelf and no true minimum.", "top_above_the_reactants_eV": {"rev-vdW-DF2": -0.2, "r²SCAN+rVV10": -0.12, "optB88-vdW": -0.21, "RPBE": 0.03, "range": "0.24 eV, 171% of their mean size (0.09 eV without RPBE)"}, "reaction_energy_eV": {"rev-vdW-DF2": -0.2, "r²SCAN+rVV10": -0.1, "optB88-vdW": -0.19, "RPBE": -0.18, "range": "0.10 eV, 60% of their mean size (0.10 eV without RPBE)", "signs": "agree"}, "rates": {"about": "By transition-state theory, at kT/h over the highest in free energy of the top and the two sides, with no tunnelling, diffusion or count of equivalent paths. Where two fragments meet, a constant is per site, and is to be multiplied by both coverages. The adsorbate's atoms vibrate harmonically on a rigid slab, with imaginary modes and those under 50 cm⁻¹ raised to that, which understates the entropy of what is loosely bound.", "°C": [200, 300, 400], "forward": {"rev-vdW-DF2_zero_point_change_to_the_top_eV": -0.04, "rev-vdW-DF2_prefactor_over_the_top_at_300_°C_per_s": "4.6e+10", "log10_rate_constant_per_s": {"rev-vdW-DF2": [13.0, 12.8, 12.4], "r²SCAN+rVV10": [12.4, 12.1, 11.8], "optB88-vdW": [13.0, 12.8, 12.5], "RPBE": [10.9, 10.7, 10.7], "range": [2.1, 2.1, 1.8], "range_without_RPBE": [0.6, 0.7, 0.7]}}, "backward": {"rev-vdW-DF2_zero_point_change_to_the_top_eV": -0.03, "rev-vdW-DF2_prefactor_over_the_top_at_300_°C_per_s": "2.9e+11", "log10_rate_constant_per_s": {"rev-vdW-DF2": [11.6, 11.8, 11.7], "r²SCAN+rVV10": [12.1, 11.9, 11.8], "optB88-vdW": [11.6, 11.9, 11.8], "RPBE": [9.6, 9.9, 10.1], "range": [2.5, 2.0, 1.7], "range_without_RPBE": [0.5, 0.1, 0.1]}}}, "in_rev-vdW-DF2": {"apart": {"acac*": "O to 2 Cu (×2)", "H2O2*": "O to 1 Cu", "Hacac*": "no bond to the slab", "OOH*": "O to 2 Cu; O to 1 Cu"}, "along_the_path": {"before": {"eV_against_the_top_on_the_structures_mesh": -0.17, "parting_O15–H16_Å": 1.03, "forming_O6–H16_Å": 1.59, "bonded": "O to 1 Cu (×3)"}, "top": {"eV_against_the_top_on_the_structures_mesh": 0.0, "parting_O15–H16_Å": 1.4, "forming_O6–H16_Å": 1.1, "bonded": "O to 1 Cu (×3)"}, "after": {"eV_against_the_top_on_the_structures_mesh": 0.0, "parting_O15–H16_Å": 1.53, "forming_O6–H16_Å": 1.05, "bonded": "O to 1 Cu (×2)"}}, "at_the_top": {"bonds_to_the_slab_Å": {"O14–Cu(s)": [2.21], "O15–Cu(s)": [1.98], "O17–Cu(s)": [2.14]}, "own_bonds_Å": {"C1–C5": 1.49, "C5–O6": 1.31, "C5–C7": 1.39, "C7–C9": 1.41, "C9–C10": 1.5, "C9–O14": 1.28, "O15–O17": 1.49}, "bader_charge_e": -0.7, "bader_charges_e": {"C1": 0.01, "C5": 0.67, "O6": -1.16, "C7": -0.04, "C9": 0.79, "C10": -0.0, "O14": -1.18, "O15": -0.57, "O17": -0.64}, "work_function_eV": {"clean": 5.02, "with_it": 4.04}, "d_band_centre_of_the_bonded_atoms_when_clean_eV": -2.44, "largest_move_of_a_slab_atom_Å": 0.1, "wavenumbers_cm-1": "103i 35 52 66 76 96 100 108 128 145 167 200 245 247 295 339 361 419 485 525 610 629 742 789 829 887 925 960 992 1003 1009 1048 1147 1183 1256 1311 1333 1343 1384 1401 1406 1418 1432 1483 1536 1782 2882 2890 2981 2985 3046 3054 3104 3105", "structure_Å": "C1 0.00 0.00 3.52; H2 0.36 -0.86 4.11; H3 -0.45 -0.41 2.60; H4 -0.77 0.54 4.08; C5 1.15 0.88 3.14; O6 2.08 0.24 2.48; C7 1.14 2.23 3.46; H8 0.31 2.57 4.09; C9 2.06 3.22 3.03; C10 1.91 4.63 3.52; H11 2.90 5.01 3.84; H12 1.60 5.26 2.67; H13 1.19 4.73 4.33; O14 2.99 2.99 2.18; O15 4.45 0.50 1.98; H16 3.11 0.62 2.35; O17 5.23 1.77 2.09; H18 4.49 2.40 2.33; Cu(s) 2.91 2.40 0.05; Cu(s) 4.27 0.10 0.05; Cu(s) 5.57 2.35 0.06"}}, "notes": ["In rev-vdW-DF2, r²SCAN+rVV10, optB88-vdW the top lies below the reactants or the products, so the barrier is only the rise to the higher of those."], "notes_on_the_results": {"doubts": ["The minimum just before the top, with the reactants side by side, lies 0.38 eV below them apart, so the barrier from there is that much higher."]}, "run_times": ["a search for a fragment's poses with the learned potential PET-MAD (78 atoms): 1,085 s on 16 vCPUs (Intel Xeon).", "a search for a step's saddles with the learned potential PET-MAD (82 atoms): 1,893 s on 16 vCPUs (AMD EPYC).", "rev-vdW-DF2 search for a saddle and its ends in our DFT code, with the learned potential PET-MAD choosing the steps, 2 runs (82 atoms): 155 to 800 s each on 16 vCPUs (AMD EPYC).", "rev-vdW-DF2 relaxation of a slab in our DFT code (64 atoms): 33 s on 16 vCPUs (AMD EPYC).", "rev-vdW-DF2 single point on a slab in our DFT code, with a search for lower electronic states, 3 runs (64 to 82 atoms): 22 to 350 s each on 16 vCPUs (AMD EPYC).", "r²SCAN+rVV10 single point on a slab in our DFT code, with a search for lower electronic states, 2 runs (64 to 82 atoms): 210 to 294 s each on 16 vCPUs (AMD EPYC, Intel Xeon).", "optB88-vdW single point on a slab in our DFT code, with a search for lower electronic states, 2 runs (64 to 82 atoms): 73 to 108 s each on 16 vCPUs (Intel Xeon).", "RPBE single point on a slab in our DFT code, with a search for lower electronic states, 2 runs (64 to 82 atoms): 50 to 57 s each on 16 vCPUs (AMD EPYC).", "searches for saddles and their ends with a learned potential, and not DFT (82 atoms): 19 s on one shared H100.", "rev-vdW-DF2 force constants of an adsorbate by finite differences in our DFT code, 3 runs (82 atoms): 779 to 1,709 s each on 16 vCPUs (Intel Xeon)."]}